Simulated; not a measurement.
{"formula": "Ba3O(CO4)", "space_group": "I4/mcm", "property": "band gap under pressure", "method": {"name": "r²SCAN, from cells of slightly less and more volume with the shape and atoms relaxed, at 0 K", "program": "dft", "known_error": "In our tests of r²SCAN on nine mostly stiff crystals without moments, the gap's dE/d ln V was on average 1.0 eV from the measured one and its dE/dP 7 meV per GPa, though a soft crystal's error per GPa can be many times that."}, "notes": ["The remaining notes are on the crystal's structure and ground state.", "The gap in r²SCAN is typically 20 to 30% too narrow, by our tests."], "caution": "Some of these results are doubtful; see the notes after them.", "values": {"gap_slope_with_pressure_meV_per_GPa": 9.9, "gap_slope_with_log_volume_eV": -0.89, "least_direct_gap_slope_with_log_volume_eV": -0.89, "hydrostatic_bulk_modulus_GPa": 89.3}, "structure": {"cell": {"a": 7.259, "c": 10.525}, "sites": [["Ba", "4a", 0, 0, 0.25], ["Ba", "8h", 0.1813, 0.6813, 0], ["C", "4b", 0, 0.5, 0.25], ["O", "4c", 0, 0, 0], ["O", "16l", 0.1122, 0.6122, 0.3282]], "relaxed_in": "r²SCAN", "starting_structure": "a calculated one from the Alexandria database"}, "ground_state": {"method": "r²SCAN", "program": "dft", "energy_above_hull_meV_per_atom": 57, "band_gap_eV": 4.26, "magnetic_order": "none"}, "notes_on_the_results": {"notes": ["With 2% less and more volume (steps of 0.02 in ln V), and the shape and atoms relaxed, the pressure changes by +1.87 and −1.70 GPa, which is a bulk modulus of 89.3 GPa. Each 1% of volume changes a by 0.39% and c by 0.22%.", "The r²SCAN gap changes by +15 meV when squeezed and by −20 meV when stretched, so dE/d ln V is −0.89 eV and dE/dP is 9.9 meV per GPa.", "The gap stays direct, so the least direct gap has nearly the same slope.", "A small strain leads to a lower energy, so the structure may be unstable, and these results are for it with its symmetry kept.", "A slope of under 1 eV in the volume is within the method's error, so even its sign is unsure."]}, "run_times": {"this_property": ["r²SCAN relaxation in a fixed cell, 5 runs (18 atoms, 5×5×5 k-mesh): from 6 s to 9 s (both of those: 3 steps) on 16 vCPUs (AMD EPYC), summing to 38 s.", "r²SCAN single point with band energies, 3 runs (18 atoms, 75 k-points, bands at 32 k-points): 11 to 12 s each on 4 vCPUs (AMD EPYC), summing to 34 s.", "Together these used 12 vCPU-minutes."]}}